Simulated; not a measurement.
{"formula": "Hf2Co3", "space_group": "Cmce", "property": "altermagnetism and spin splitting", "method": {"name": "r²SCAN", "program": "dft", "known_error": "Its classing of a given order agreed with a second analysis for all 137 antiferromagnets in our tests, so it is as sure as the calculated order and structure."}, "notes": ["The values leave out spin–orbit coupling.", "The remaining notes are on the crystal's structure and ground state.", "r²SCAN puts the magnetic metals Cr, Fe and Co too low in energy beside many of their compounds, so one that has been made can seem unstable, most of all where that element is among its competing phases.", "r²SCAN can give a metal moments that are too large, or that the real one lacks, and can choose the wrong order."], "values": {"is_altermagnet": false, "largest_spin_moment_within_a_sphere_μB": 1.73, "best_other_order_less_best_altermagnet_meV_per_magnetic_atom": -44}, "structure": {"cell": {"a": 5.082, "b": 8.711, "c": 6.721}, "sites": [["Hf", "8f", 0, 0.162, 0.4035], ["Co", "4a", 0, 0, 0], ["Co", "8e", 0.25, 0.3945, 0.25]], "relaxed_in": "r²SCAN", "starting_structure": "a calculated one from the Alexandria database"}, "ground_state": {"method": "r²SCAN", "program": "dft", "energy_above_hull_meV_per_atom": 123, "magnetic_order": "antiferromagnetic"}, "notes_on_the_results": {"notes": ["In the calculated order, spins are parallel out to 3.83 Å, and opposed in all of the Co1–Co2 pairs at 4.03 Å and in all of the Co2–Co2 pairs at 4.20 Å. An element's sites are numbered as they come in the structure. The real crystal's pattern can be another.", "It isn't an altermagnet, since a translation takes one spin's atoms to the other's, which makes the two spins' bands the same at every k-point. Of the orders that were searched, the best altermagnet lies 44 meV per Co higher. That compares the best order of each sort on the structure and k-points of the search's rougher runs, and so leaves out what each gains by relaxing."]}}